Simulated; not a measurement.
{"formula": "YScTa2Ge2", "space_group": "P4mm", "property": "a calculation that gave no result", "of": {"calculation": "magnetocrystalline anisotropy", "settings": {"functional": "r2SCAN", "self-consistent": false}}, "method": {"name": "magnetocrystalline anisotropy, for the crystal as relaxed in r²SCAN", "program": "dft"}, "notes": ["The remaining notes are on the crystal's structure and ground state.", "r²SCAN can give a metal moments that are too large, or that the real one lacks, and can choose the wrong order."], "structure": {"cell": {"a": 3.959, "c": 7.686}, "sites": [["Y", "1a", 0, 0, 0], ["Sc", "1b", 0.5, 0.5, 0.2971], ["Ta", "2c", 0.5, 0, 0.6381], ["Ge", "1a", 0, 0, 0.3877], ["Ge", "1b", 0.5, 0.5, 0.8889]], "relaxed_in": "r²SCAN", "starting_structure": "a calculated one from the Open Quantum Materials Database"}, "ground_state": {"method": "r²SCAN", "program": "dft", "energy_above_hull_meV_per_atom": 27, "magnetic_order": "ferromagnetic"}, "notes_on_the_results": {"notes": ["The anisotropy is not settled, since the spins' response to spin–orbit coupling could not be solved."]}, "run_times": {"this_calculation": ["r²SCAN single point with force-theorem magnetic anisotropy, stopped by an error (6 atoms, 432 k-points, spin-polarised): 33 s on 16 vCPUs (AMD EPYC)."]}}